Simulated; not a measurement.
{"material": "Fd-3m LaMg₂(111) on P4/nmm CuMnAs(110)", "family": "joints between two conductors", "design": {"substrate": "CuMnAs", "film": "LaMg2", "fit": 1}, "method": "One abrupt interface between two stoichiometric slabs in vacuum, at 0 K, with the film strained to the substrate. Indices are on the axes of each space group's standard setting. Each crystal was relaxed beforehand in r²SCAN+rVV10 in VASP. The learned potential PET-MAD ranked its faces and endings, and with D3 chose the arrangement, and but for magnetic metals and some other magnets set the film's thinning and inner displacements and each slab's far face, which DFT holds as they are. r²SCAN+rVV10 in our DFT code (PAW, 480 eV, dipole correction) relaxed up to 6 Å on each side of the interface, and the same atoms of each slab alone, for up to three pairs of endings. The values are those of the pair with the highest work of separation less the cost of its two cuts, which is the potential's less what the bare slabs gain in DFT.", "check_against_measurements": {"summary": "The works were compared with published values for 30 pairs. The 6 pairs of solid elements, whose values rest on estimated surface energies, were 0.27 J/m² off (root mean square), but the 24 of a metal on a carbide, nitride or boride, mostly measured as liquid drops and then raised by 28% (the median by which the solid metals' calculated surface energies exceed their liquids' measured surface tensions), were 1.3 J/m² too high on average, and their differences hardly beat predicting none (1.15 against 1.26 J/m²). The work functions of 41 faces, nearly all of elements, were 0.31 eV off, and 0.11 eV too low on average. Works between other compounds, and the distance, are unchecked. About a fifth of the library was added after this comparison: most of its magnets, ordered alloys and semimetals, every crystal of over 24 atoms, and those with Pr, Nd or a noble gas.", "properties": {"work of separation": {"bar": "missed, with an error in a change of 1.18 J/m², against a bar of 0.45 and 1.44 for predicting no change", "least_change_taken_as_resolved": "1.45 J/m²"}, "contact potential": {"bar": "missed, with an error in a change of 0.41 eV, against a bar of 0.30 and 0.82 for predicting no change", "least_change_taken_as_resolved": "0.45 eV"}}}, "warnings": ["r²SCAN often makes a magnetic metal's moments too large, as it may CuMnAs's.", "Nothing tests how far the two crystals would react in time, or whether this interface could be grown. Other faces, endings or oxygen contents can give very different values."], "substrate": {"formula": "CuMnAs", "space_group": "P4/nmm", "lattice_lengths_A": [3.777, 3.777, 6.269], "face": "(110)", "cells_in_the_ending": 1, "outer_planes_before_relaxing": "Cu₂, Mn₂As₂ at 1.3 Å, Cu₂ at 2.7 Å", "on_the_relaxed_bare_face": "each element's outermost atom lies at a depth of 0.0 Å for Cu, 0.9 Å for As and 1.1 Å for Mn", "space_group_note": "The group is that without the spins. The cell was relaxed in a magnetic order of lower symmetry.", "bare_work_function_eV": 4.14}, "film": {"formula": "LaMg2", "space_group": "Fd-3m", "lattice_lengths_A": [8.759, 8.759, 8.759], "face": "(111)", "cells_in_the_ending": 1, "outer_planes_before_relaxing": "La, Mg at 0.6 Å, La at 1.3 Å", "on_the_relaxed_bare_face": "each element's outermost atom lies at a depth of 0.0 Å for La and 0.4 Å for Mg", "note": "The lattice lengths are the unstrained crystal's, and the bare levels the strained film's.", "bare_work_function_eV": 3.12}, "fit": "2 cells of LaMg₂(111) on 2 of CuMnAs(110), with [10-1] along [001], in 67.0 Å² and 96 atoms; the film is strained by +1.2% and −0.4% in the plane and −0.2% along its normal", "values": {"work_of_separation_J_per_m2": 2.1, "shortest_distance_across_A": 2.58, "contact_potential_eV": -1.02}, "standard_errors": {"work_of_separation_J_per_m2": 0.11, "contact_potential_eV": 0.35}, "definitions": {"work_of_separation_J_per_m2": "The energy to part the interface into two relaxed slabs, with the film still strained.", "shortest_distance_across_A": "The shortest distance between an atom of the substrate and one of the film.", "contact_potential_eV": "The film's work function less the substrate's, on the bare faces that join.", "standard_errors": "Rough allowances for tied endings, a field in a slab, charge in r²SCAN's bands or a semimetal's gap on the k-mesh. They aren't statistical, and leave out the method's own error."}, "search": ["the learned potential PET-MAD, with D3's dispersion, relaxed 32 placings of 4 pairs of endings, and has a work of separation of 2.49 J/m² for this one", "CuMnAs ends, before relaxing and in one cell of its face, in Cu₂, Mn₂As₂ at 1.3 Å, Cu₂ at 2.7 Å", "LaMg₂ ends, before relaxing and in one cell of its face, in La, Mg at 0.6 Å, La at 1.3 Å", "the potential has no spin, and was given Ti in place of Mn", "in the search, magnetic CuMnAs kept its bulk's structure throughout"], "other_endings": ["in the same DFT with LaMg₂ ending in Mg₃, La at 1.9 Å, Mg at 2.5 Å, which ranks 0.20 J/m² behind: contact potential −0.32 eV and work of separation 1.89 J/m², with a bare work function of 3.83 eV for LaMg₂ and Mg–Cu nearest across (its joined cell's furthest atom, of Mg, moved 0.39 Å)", "in the same DFT with CuMnAs ending in Mn₂As₂, Cu₂ at 1.3 Å, Mn₂As₂ at 2.7 Å, which ranks 0.39 J/m² behind: contact potential −1.46 eV and work of separation 1.83 J/m², with a bare work function of 4.57 eV for CuMnAs and La–As nearest across (its joined cell's furthest atom, of La, moved 0.60 Å)", "another pair of endings ties with the first, in this ranking or in the potential's alone, so its values could have come first"], "bonding": "shortest distance across 2.58 Å (Mg–Cu, the film's atom first); contacts within 1.17 times their covalent radii and 0.7 Å of both atoms' shortest: Mg–Cu 6.0 per nm² at 2.58–2.82 Å, La–Cu 9.0 per nm² at 2.78–3.16 Å, La–As 4.5 per nm² at 3.02–3.46 Å, La–Mn 3.0 per nm² at 3.33–3.36 Å", "magnetism": ["bulk CuMnAs is antiferromagnetic, with 4.0 µB on Mn, which came lowest from 8 collinear starts in VASP's r²SCAN before it was relaxed, by 18 meV for each magnetic atom; longer and non-collinear orders weren't tried, and the real crystal's may differ", "in our DFT code's spheres, which differ from VASP's, its magnetic atoms nearest the interface have 3.9 to 4.0 µB on Mn, against 4.0 µB on Mn at the bare face; inside the slab they have 3.9 µB on Mn", "CuMnAs's cells are counted as magnetic ones, and its slab's moments needn't cancel", "with spins started as in the bulk, the joined cell has 0.7 µB, and its parts 0.0"], "moments_of_the_structures_atoms_bohr_magnetons": [4.1, -4.1, 0.03, -0.03, 0.0, 0.0, 3.89, -3.89, 0.01, -0.01, -0.0, -0.0, 3.93, -3.93, 0.0, -0.0, 0.0, 0.0, 3.93, -3.93, -0.01, 0.0, -0.0, 0.0, 3.94, -4.04, 0.0, -0.01, 0.01, -0.02, 4.1, -4.1, 0.03, -0.03, -0.0, 0.0, 3.89, -3.89, 0.01, -0.01, 0.0, -0.0, 3.92, -3.92, 0.0, -0.0, -0.0, -0.0, 3.9, -3.92, -0.0, 0.0, 0.0, -0.0, 3.99, -3.88, 0.01, -0.01, -0.01, 0.02, 0.01, 0.01, 0.02, 0.09, 0.01, -0.01, 0.0, 0.0, 0.0, 0.01, -0.0, 0.01, -0.0, 0.01, 0.0, -0.01, 0.0, 0.03, 0.01, 0.01, 0.01, 0.08, 0.0, -0.01, 0.0, 0.0, 0.0, 0.03, -0.0, -0.0, 0.01, 0.01, 0.0, -0.03, 0.01, -0.03], "structure": {"cell_A": [[0.0, 6.269, 0.0], [-10.682, 0.0, 0.0], [0.0, 0.0, 40.32]], "symbols": "Mn Mn As As Cu Cu Mn Mn As As Cu Cu Mn Mn As As Cu Cu Mn Mn As As Cu Cu Mn Mn As As Cu Cu Mn Mn As As Cu Cu Mn Mn As As Cu Cu Mn Mn As As Cu Cu Mn Mn As As Cu Cu Mn Mn As As Cu Cu Mg Mg Mg La Mg La Mg Mg Mg La Mg La Mg Mg Mg La Mg La Mg Mg Mg La Mg La Mg Mg Mg La Mg La Mg Mg Mg La Mg La", "substrate_atoms": 60, "positions_from_the_learned_potential_A": [[-0.0, 2.13, 6.98], [-2.67, 4.14, 6.98], [-0.0, 4.61, 6.98], [-2.67, 1.66, 6.98], [-1.34, 0.0, 8.32], [-4.01, 0.0, 8.32], [-2.67, 2.13, 9.65], [-5.34, 4.14, 9.65], [-2.67, 4.61, 9.65], [-5.34, 1.66, 9.65], [-4.01, 0.0, 10.99], [-1.34, 0.0, 10.99], [-5.34, 2.13, 12.32], [-2.67, 4.14, 12.32], [-5.34, 4.61, 12.32], [-2.67, 1.66, 12.32], [-1.34, 0.0, 13.66], [-4.01, 0.0, 13.66], [-2.67, 2.13, 14.99], [-5.34, 4.14, 14.99], [-2.67, 4.61, 14.99], [-5.34, 1.66, 14.99], [-4.01, 0.0, 16.33], [-1.34, 0.0, 16.33], [-5.34, 2.13, 17.66], [-2.67, 4.14, 17.66], [-5.34, 4.61, 17.66], [-2.67, 1.66, 17.66], [-1.34, 0.0, 19.0], [-4.01, 0.0, 19.0], [-5.34, 2.13, 6.98], [-8.01, 4.14, 6.98], [-5.34, 4.61, 6.98], [-8.01, 1.66, 6.98], [-6.68, 0.0, 8.32], [-9.35, 0.0, 8.32], [-8.01, 2.13, 9.65], [0.0, 4.14, 9.65], [-8.01, 4.61, 9.65], [0.0, 1.66, 9.65], [-9.35, 0.0, 10.99], [-6.68, 0.0, 10.99], [0.0, 2.13, 12.32], [-8.01, 4.14, 12.32], [0.0, 4.61, 12.32], [-8.01, 1.66, 12.32], [-6.68, 0.0, 13.66], [-9.35, 0.0, 13.66], [-8.01, 2.13, 14.99], [0.0, 4.14, 14.99], [-8.01, 4.61, 14.99], [0.0, 1.66, 14.99], [-9.35, 0.0, 16.33], [-6.68, 0.0, 16.33], [0.0, 2.13, 17.66], [-8.01, 4.14, 17.66], [0.0, 4.61, 17.66], [-8.01, 1.66, 17.66], [-6.68, 0.0, 19.0], [-9.35, 0.0, 19.0], [-6.59, 6.23, 33.34], [-6.58, 3.12, 33.34], [-9.26, 1.54, 33.34], [-9.27, 4.67, 31.56], [-5.7, 4.68, 30.9], [-7.47, 1.55, 30.34], [-4.8, 3.11, 28.43], [-4.8, 6.25, 28.43], [-7.47, 4.68, 28.43], [-7.47, 1.54, 26.54], [-9.25, 4.68, 25.91], [-5.69, 4.68, 25.27], [-8.28, 3.03, 23.42], [-8.3, 6.14, 23.33], [-5.66, 1.51, 23.25], [-5.73, 4.55, 20.96], [-7.6, 1.55, 20.68], [-9.85, 4.13, 20.54], [-1.25, 3.1, 33.34], [-1.24, 6.25, 33.34], [-3.92, 4.68, 33.34], [-3.93, 1.54, 31.56], [-0.35, 1.54, 30.9], [-2.13, 4.68, 30.34], [-10.14, 6.25, 28.43], [-10.14, 3.11, 28.43], [-2.13, 1.54, 28.43], [-2.13, 4.68, 26.54], [-3.91, 1.54, 25.91], [-0.33, 1.54, 25.26], [-3.02, 0.02, 23.5], [-3.05, 3.23, 23.55], [-0.41, 4.66, 23.53], [-0.27, 1.48, 21.7], [-2.34, 4.95, 20.94], [-3.12, 1.89, 20.62]], "relaxed_positions_A": [[0.0, 2.13, 6.98], [-2.67, 4.14, 6.98], [0.0, 4.61, 6.98], [-2.67, 1.66, 6.98], [-1.34, 0.0, 8.32], [-4.01, 0.0, 8.32], [-2.67, 2.13, 9.65], [-5.34, 4.14, 9.65], [-2.67, 4.61, 9.65], [-5.34, 1.66, 9.65], [-4.01, 0.0, 10.99], [-1.34, 0.0, 10.99], [-5.34, 2.13, 12.32], [-2.67, 4.14, 12.32], [-5.34, 4.61, 12.32], [-2.67, 1.66, 12.32], [-1.34, 0.0, 13.66], [-4.01, 0.0, 13.66], [-2.68, 2.1, 15.02], [-5.34, 4.13, 15.0], [-2.67, 4.59, 14.99], [-5.34, 1.64, 14.99], [-4.02, -0.07, 16.3], [-1.33, -0.0, 16.29], [-5.37, 1.98, 17.69], [-2.57, 4.12, 17.69], [-5.36, 4.48, 17.7], [-2.69, 1.58, 17.68], [-1.18, 0.09, 18.99], [-3.97, -0.33, 18.91], [-5.34, 2.13, 6.98], [-8.01, 4.14, 6.98], [-5.34, 4.61, 6.98], [-8.01, 1.66, 6.98], [-6.68, 0.0, 8.32], [-9.35, 0.0, 8.32], [-8.01, 2.13, 9.65], [0.0, 4.14, 9.65], [-8.01, 4.61, 9.65], [0.0, 1.66, 9.65], [-9.35, 0.0, 10.99], [-6.68, 0.0, 10.99], [0.0, 2.13, 12.32], [-8.01, 4.14, 12.32], [0.0, 4.61, 12.32], [-8.01, 1.66, 12.32], [-6.68, 0.0, 13.66], [-9.35, 0.0, 13.66], [-8.01, 2.14, 14.98], [0.01, 4.16, 15.01], [-8.0, 4.63, 14.96], [-0.01, 1.66, 14.97], [-9.32, 0.07, 16.31], [-6.67, -0.0, 16.27], [-0.04, 2.15, 17.63], [-7.98, 4.25, 17.54], [0.05, 4.67, 17.63], [-7.99, 1.76, 17.62], [-6.71, -0.05, 18.85], [-9.34, 0.5, 19.13], [-6.62, 6.22, 33.45], [-6.61, 3.11, 33.44], [-9.29, 1.53, 33.44], [-9.3, 4.66, 31.67], [-5.72, 4.67, 31.01], [-7.5, 1.54, 30.45], [-4.83, 3.1, 28.54], [-4.83, 6.24, 28.54], [-7.5, 4.67, 28.54], [-7.5, 1.53, 26.64], [-9.28, 4.67, 26.01], [-5.69, 4.67, 25.35], [-8.34, 3.04, 23.45], [-8.34, 6.15, 23.44], [-5.71, 1.53, 23.44], [-5.77, 4.64, 21.13], [-7.44, 1.44, 20.82], [-9.62, 4.24, 20.44], [-1.28, 3.09, 33.45], [-1.27, 6.24, 33.44], [-3.95, 4.67, 33.44], [-3.96, 1.53, 31.67], [-0.38, 1.53, 31.01], [-2.16, 4.67, 30.45], [-10.17, 6.24, 28.54], [-10.17, 3.1, 28.54], [-2.16, 1.53, 28.54], [-2.16, 4.67, 26.64], [-3.94, 1.53, 26.01], [-0.35, 1.52, 25.34], [-3.05, 0.01, 23.52], [-3.04, 3.2, 23.57], [-0.4, 4.65, 23.52], [-0.3, 1.45, 21.66], [-2.27, 4.93, 20.92], [-3.63, 1.88, 20.57]], "largest_force_eV_per_A": 0.074}, "run_times": ["structure search with the learned potential PET-MAD and D3 (96 atoms): 221 s on 16 vCPUs (AMD EPYC).", "r²SCAN+rVV10 relaxation of a slab in our DFT code, 8 runs (36 to 96 atoms): 50 to 5,464 s each on 16 vCPUs (AMD EPYC, Intel Xeon).", "r²SCAN+rVV10 relaxation of a slab in our DFT code, 2 runs (96 atoms): 2,125 to 4,333 s each on 16 vCPUs (AMD EPYC).", "r²SCAN+rVV10 single point of a slab in our DFT code, 3 runs (96 atoms): 834 to 1,035 s each on 60 vCPUs (Intel Xeon).", "r²SCAN+rVV10 single point of a slab in our DFT code, 4 runs (36 to 60 atoms): 60 to 180 s each on 16 vCPUs (AMD EPYC)."]}